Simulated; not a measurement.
{"formula": "Ca3Rh6As5", "space_group": "Pmmn", "property": "plasma frequency and Fermi velocity", "method": {"name": "r²SCAN", "program": "The DFT code and BoltzTraP2 26.3.1", "known_error": "In our tests on 28 metals, its plasma frequencies missed the measured ones by 13% in the median and were mostly too high, most of all in the magnets Fe and FeSn, at 1.7 and 2.6 times the measured."}, "notes": ["BoltzTraP2 interpolated the bands from 1309 irreducible k-points. The sums over the Fermi surface are at 300 K, without spin–orbit coupling. The plasma frequency is Drude's, unscreened. All electrons are taken to have one mean free path λ, which isn't calculated. Correlations that make electrons heavier are left out."], "structure": {"origin_choice": 2, "cell": {"a": 3.979, "b": 12.516, "c": 9.993}, "sites": [["Ca", "2a", 0.25, 0.25, 0.2387], ["Ca", "4e", 0.25, 0.5959, 0.2494], ["Rh", "2b", 0.25, 0.75, 0.0076], ["Rh", "2b", 0.25, 0.75, 0.5214], ["Rh", "4e", 0.25, 0.0822, 0.4899], ["Rh", "4e", 0.25, 0.549, 0.8992], ["As", "2a", 0.25, 0.25, 0.6202], ["As", "4e", 0.25, 0.1296, 0.9824], ["As", "4e", 0.25, 0.575, 0.6547]], "relaxed_in": "r²SCAN", "starting_structure": "a calculated one from the Alexandria database"}, "values": {"plasma_frequency_eV": 2.53, "rms_fermi_velocity_1e5_m_per_s": 2.82, "resistivity_times_mean_free_path_1e-16_ohm_m2": 24.5, "lowest_plasma_frequency_eV": 1.7, "highest_plasma_frequency_eV": 3.01, "resistivity_times_mean_free_path_along_best_axis_1e-16_ohm_m2": 17.7, "resistivity_times_mean_free_path_along_worst_axis_1e-16_ohm_m2": 52.1}, "ground_state": {"method": "r²SCAN", "program": "dft", "energy_above_hull_meV_per_atom": 17, "magnetic_order": "none"}, "notes_on_the_results": {"notes": ["The plasma frequency is 3.01 eV along a, 2.69 along b and 1.70 along c, with a root mean square of 2.53. On their own k-mesh, these sums have 0.55 states per eV and atom at the Fermi level.", "The resistivity times λ is 17.7 × 10⁻¹⁶ Ω m² along a, 21.4 along b and 52.1 along c, with a harmonic mean of 24.5."]}, "run_times": {"this_property": ["r²SCAN single point with band energies, 11 runs (28 atoms, 96 k-points): from 37 s (bands at 40 k-points) to 4.2 min (bands at 320 k-points) on 16 vCPUs (Intel Xeon), summing to 27 min.", "BoltzTraP2, band interpolation and Boltzmann transport, 5 runs (28 atoms, 14 bands): from 3 s (40 irreducible k-points) to 12 s (1,309 irreducible k-points) on 4 vCPUs, summing to 26 s.", "Together these used 7.2 vCPU-hours."]}}